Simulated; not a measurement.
{"material": "amorphous TiO₂", "defect": "Ce in place of Ti", "method": "These results are calculated by density functional theory, in the hybrid HSE06 unless a key names another functional. The film is modelled by 6 periodic cells, with no surface, which were chosen from 8 for a low energy and a wide gap. First the learned potential PET-MAD-S 1.6 quenched them from the melt at about 50 K/ps, with springs to keep hot anions from pairing. r²SCAN then aged each by keeping whichever of over 100 local disturbances lowered it, and r²SCAN+rVV10 relaxed it to zero stress. Plain r²SCAN then relaxed its atoms once more. Each site is a random Ti atom of a cell. The film only relaxes about the defect, and isn't melted or annealed with it, so an impurity that was there during growth may be bonded otherwise. Our plane-wave PAW DFT code relaxed each charge at fixed volume and spin, first in r²SCAN (500 eV) from distorted starts and from the neighbouring charges' structures, and then in HSE06 (450 eV) from the best of those, at Γ. Spin–orbit coupling and zero-point motion are left out. Charged cells have Kumagai and Oba's correction, and vertical levels that of Gake et al., both in our own code, with the film's dielectric constants from perturbation theory in r²SCAN, at Γ in one to three of its cells.", "known_error": "In our tests, mostly on vacancies, H and main-group guests in oxides and nitrides, a site's thermodynamic level in HSE06 moved by 0.05 eV in VASP at the same structures (root mean square), by 0.2 in a cell four times as large, and by 0.2 with 60% more starts, which moved a mean of six sites by 0.1. Most hardly moved, and a few by 1 eV or more. Those starts moved HSE06's vertical levels by 0.4 eV, and formation energies in both HSE06 and r²SCAN by 0.2, apart from two sites in Si₃N₄. Where we compared them, HSE06's gaps of such cells lay from about 1.5 eV under measured ones (SiO₂ and AlN) to about 1 over (Nb₂O₅), so whether a level near an edge is in a real film's gap isn't settled.", "check_against_measurements": "In HSE06, eleven vertical levels in amorphous oxides were 0.9 eV from measured absorption, photoemission and detrapping energies (root mean square), which misses our bar of 0.6, though an absorption also has the attraction that these leave out. The error in a change was 1.2 eV, against 2.1 for predicting none. HSE06's thermodynamic levels in two silicate glasses failed against redox potentials in melts: under 80% of pairs were in order, and changes were worse than predicting none. A melt compensates each charge and these cells don't, and the errors follow the defect's charge, by about 1 eV for each unit.", "definitions": "A level is the Fermi level at which two relaxed charges are equal in energy, whatever barrier lies between them. A vertical level keeps the atoms of its first charge, and has no attraction between electron and hole. Each method's edges are its own highest filled and lowest empty levels of the same cell with nothing added. They can be tail states, and they and the film's own traps can lie on the miscoordinated atoms that a fast quench leaves. U is the level at which a charge gains an electron less that at which it loses one. It is given only at sites where every carrier is on or beside the defect, and the spin on the Ce changes in both steps with no bond between anions made or broken, so its mean needn't be the difference of the mean levels. A carrier counts as spread if under about half of it lies in a sphere of 15 atoms' volume. So small a cell can't hold a shallow, hydrogen-like state. A state with no unpaired electron is spin-restricted. Each method has its own state of each charge, which is the lowest that it found, except that one with a spread carrier has to be 0.7 eV lower to count, and one with a carrier trapped elsewhere 0.5 eV. Charges that weren't tried can be lower, as the film itself can trap further carriers. A bond is any contact within 0.45 Å of the covalent radii's sum that no third atom bridges at over 80°. Formation energies have the Fermi level at the method's own valence edge, and exchange atoms with fcc Ce and ω-Ti. They leave out what the glass itself gained, where undoing the defect shows a gain. If the Ce held all the change, its formal valence would be the charge plus 4. An atom's spin or share is that in its Voronoi cell.", "charges_tried": ["+1", "0", "−1"], "site": "3 of 6", "place_angstrom": [8.49, 1.1, 5.98], "bonds_of_the_Ti_that_was_there_in_r2scan": "O at 1.79, O at 1.89, O at 1.93, O at 2.00, O at 2.09, O at 2.23 Å", "the_host_cells_atoms_by_number_of_bonds_in_r2scan": {"O": {"2": 15, "3": 51, "4": 6}, "Ti": {"5": 11, "6": 23, "7": 2}}, "structure_before_relaxing_made_from_the_r2scan_host": {"lattice_angstrom": [[10.487, 0.106, 0.014], [0.114, 10.981, 0.241], [0.017, 0.239, 10.713]], "positions_angstrom": {"O1": [6.76, 10.45, 10.22], "O2": [5.53, 4.83, 2.28], "O3": [4.77, 5.55, 10.15], "O4": [4.25, 8.07, 8.54], "O5": [6.57, 1.28, 1.33], "O6": [2.35, 3.66, 6.35], "O7": [2.44, 10.53, 4.53], "O8": [7.01, 5.62, 9.1], "O9": [0.89, 9.74, 0.11], "O10": [2.96, 9.18, 2.09], "O11": [5.14, 6.14, 7.32], "O12": [2.54, 11.28, 7.85], "O13": [1.26, 11.02, 2.43], "O14": [10.51, 5.24, 1.99], "O15": [5.25, 8.4, 5.93], "O16": [8.03, 5.24, 6.68], "O17": [10.33, 3.77, 10.89], "O18": [1.51, 1.32, -0.18], "O19": [10.34, 4.93, 7.31], "O20": [3.52, 6.74, 1.22], "O21": [10.3, 7.32, 6.8], "O22": [0.78, 2.41, 7.95], "O23": [7.03, 9.34, 4.1], "O24": [3.74, 6.77, 4.85], "O25": [6.07, 3.58, 7.82], "O26": [4.7, 3.18, 0.64], "O27": [0.74, 2.7, 3.22], "O28": [9.84, 6.08, 9.46], "O29": [2.83, 9.12, 6.83], "O30": [0.33, 7.08, 0.6], "O31": [8.21, 10.33, 1.95], "O32": [8.21, 3.77, 2.57], "O33": [4.35, 1.87, 6.59], "O34": [9.52, 1.55, 1.7], "O35": [2.28, 6.34, 6.64], "O36": [9.49, 0.78, 10.05], "O37": [1.32, 7.17, 3.48], "O38": [3.7, 0.89, 0.93], "O39": [1.83, 5.41, 9.43], "O40": [3.73, 10.24, 10.18], "O41": [3.15, 4.97, 3.31], "O42": [10.23, 10.97, 6.58], "O43": [1.46, 1.49, 5.5], "O44": [0.58, 9.13, 5.17], "O45": [6.75, 1.93, 5.93], "O46": [3.51, 2.12, 3.72], "O47": [2.32, 4.02, 0.86], "O48": [6.95, 8.31, 8.52], "O49": [8.75, 9.08, 10.48], "O50": [0.47, 4.95, 4.96], "O51": [6.54, 6.06, 4.81], "O52": [5.69, 9.83, 1.75], "O53": [7.14, 3.56, 0.11], "O54": [5.52, 7.39, 3.0], "O55": [8.14, 7.61, 2.1], "O56": [1.34, 7.93, 8.83], "O57": [5.59, 1.83, 9.49], "O58": [9.43, 2.62, 5.8], "O59": [5.1, 4.12, 5.14], "O60": [5.49, 11.17, 4.68], "O61": [5.88, 7.73, 0.26], "O62": [5.42, 10.62, 7.65], "O63": [3.34, 3.02, 9.01], "O64": [6.24, 2.22, 3.41], "O65": [7.73, 0.83, 7.91], "O66": [9.6, 9.26, 8.29], "O67": [8.37, 7.79, 5.57], "O68": [8.86, 3.25, 8.81], "O69": [8.22, 0.63, 4.18], "O70": [10.38, 9.05, 2.5], "O71": [9.11, 6.4, 3.88], "O72": [7.87, 10.01, 6.6], "Ti73": [10.1, 7.09, 2.41], "Ti74": [6.88, 0.27, 3.06], "Ti75": [0.61, 5.41, 10.81], "Ti76": [2.98, 2.71, 10.76], "Ti77": [5.48, 0.38, 0.22], "Ti78": [4.95, 5.67, 3.89], "Ti79": [7.42, 7.51, 3.91], "Ti80": [9.43, 6.11, 5.74], "Ti81": [3.8, 7.49, 6.71], "Ti82": [4.58, 8.16, 1.65], "Ti83": [1.9, 1.37, 3.67], "Ti84": [1.07, 6.27, 8.04], "Ti85": [3.83, 9.94, 8.34], "Ti86": [7.85, 9.9, 8.75], "Ti87": [0.51, 3.39, 6.18], "Ti88": [2.47, 10.56, 0.81], "Ti89": [1.44, 9.22, 3.44], "Ti90": [6.04, 1.59, 7.64], "Ti91": [1.59, 10.61, 6.23], "Ti92": [5.01, 2.14, 4.78], "Ti93": [0.11, 8.61, 9.93], "Ti94": [6.15, 4.94, 6.49], "Ti95": [5.8, 7.1, 9.22], "Ti96": [2.7, 2.28, 7.46], "Ti97": [3.92, 4.97, 1.14], "Ti98": [9.79, -0.08, 1.13], "Ti99": [6.17, 9.84, 5.77], "Ti100": [9.58, 9.05, 6.4], "Ti101": [9.91, 3.35, 2.09], "Ti102": [5.78, 3.96, 9.72], "Ti103": [6.61, 3.27, 1.87], "Ti104": [2.11, 5.84, 4.5], "Ti105": [8.69, 4.97, 8.52], "Ti106": [7.34, 8.94, 0.95], "Ti107": [10.29, 2.3, 9.58], "Ce108": [8.49, 1.1, 5.98]}}, "gap_in_hse06_ev": 4.27, "gap_in_r2scan_ev": 3.01, "levels": [{"charges": "+1/0", "above_valence_edge_in_hse06_ev": 0.92, "below_conduction_edge_in_hse06_ev": 3.35, "above_valence_edge_in_r2scan_ev": 0.29, "notes_on_hse06": ["Here the spin changes on the atoms beside the Ce, and hardly on the Ce itself."]}, {"charges": "0/−1", "above_valence_edge_in_hse06_ev": 2.91, "below_conduction_edge_in_hse06_ev": 1.36, "above_valence_edge_in_r2scan_ev": 2.49}], "vertical_levels": [{"from_charge": "+1", "to_charge": "0", "above_valence_edge_in_hse06_ev": 2.36, "below_conduction_edge_in_hse06_ev": 1.91}, {"from_charge": "0", "to_charge": "−1", "above_valence_edge_in_hse06_ev": 4.08, "below_conduction_edge_in_hse06_ev": 0.19}, {"from_charge": "−1", "to_charge": "0", "above_valence_edge_in_hse06_ev": 1.74, "below_conduction_edge_in_hse06_ev": 2.53}], "states_in_hse06": [{"charge": "+1", "unpaired_electrons": 1, "carriers": "on or beside the defect", "lowest_of_the_charges_tried_at_fermi_levels": "below 0.92 eV", "formation_energy_in_r2scan_ev": -0.75, "correction_included_in_hse06_ev": 0.23, "bonds_of_the_added_Ce": "O at 2.04, O at 2.13, O at 2.21, O at 2.24, O at 2.47, O at 2.56, O at 2.77 Å", "atoms_with_most_spin": [{"atom": "O65", "spin": 0.74, "from_the_added_atom_angstrom": 2.5, "bonds": "Ti at 2.00, Ti at 2.06, Ce at 2.47 Å"}, {"atom": "O72", "spin": 0.22, "from_the_added_atom_angstrom": 2.6, "bonds": "Ti at 1.95, Ti at 2.04, Ti at 2.15, Ce at 2.56 Å"}], "other_minima": [{"uncorrected_energy_over_this_in_hse06_ev": 0.08, "unpaired_electrons": 1}, {"uncorrected_energy_over_this_in_hse06_ev": 0.18, "unpaired_electrons": 1}, {"uncorrected_energy_over_this_in_hse06_ev": 0.6, "unpaired_electrons": 1}], "unpaired_electrons_tried_in_either_method": [1], "starts": {"HSE06": 5, "r²SCAN": 10}, "largest_force_ev_per_angstrom": 0.034, "relaxed_positions_of_atoms_that_moved_over_0.15_angstrom": {"O6": [2.39, 3.45, 6.21], "O7": [2.53, 10.44, 4.41], "O12": [2.58, 11.27, 7.67], "O19": [10.41, 5.07, 7.36], "O21": [10.51, 7.39, 6.69], "O22": [0.71, 2.39, 7.81], "O24": [3.63, 6.6, 4.87], "O27": [0.85, 2.73, 3.05], "O35": [2.51, 6.25, 7.05], "O37": [1.35, 7.27, 3.29], "O39": [1.8, 5.53, 9.58], "O40": [3.59, 10.24, 10.06], "O41": [3.24, 4.94, 3.09], "O42": [10.43, 10.72, 6.89], "O43": [1.1, 1.27, 5.25], "O44": [0.52, 9.22, 5.04], "O50": [0.67, 5.17, 5.01], "O58": [9.54, 3.22, 5.49], "O65": [7.67, 0.65, 7.99], "O66": [9.48, 9.01, 8.35], "Ti84": [1.13, 6.39, 8.14], "Ti86": [7.78, 9.72, 8.83], "Ti87": [0.59, 3.64, 6.24], "Ti91": [1.66, 10.46, 6.09], "Ti104": [2.12, 5.86, 4.13], "Ce108": [8.91, 1.34, 5.97]}}, {"charge": "0", "unpaired_electrons": 0, "lowest_of_the_charges_tried_at_fermi_levels": "above 0.92 eV and below 2.91 eV", "formation_energy_in_r2scan_ev": -0.46, "bonds_of_the_added_Ce": "O at 2.07, O at 2.16, O at 2.19, O at 2.25, O at 2.31, O at 2.51, O at 3.03 Å", "unpaired_electrons_tried_in_either_method": [0], "starts": {"HSE06": 3, "r²SCAN": 11}, "largest_force_ev_per_angstrom": 0.025, "relaxed_positions_of_atoms_that_moved_over_0.15_angstrom": {"O6": [2.4, 3.47, 6.21], "O7": [2.53, 10.43, 4.4], "O12": [2.59, 11.25, 7.69], "O21": [10.46, 7.37, 6.69], "O22": [0.71, 2.37, 7.81], "O24": [3.6, 6.59, 4.86], "O27": [0.86, 2.71, 3.06], "O35": [2.49, 6.26, 7.04], "O37": [1.33, 7.26, 3.28], "O39": [1.8, 5.58, 9.58], "O40": [3.6, 10.23, 10.07], "O41": [3.22, 4.93, 3.08], "O42": [10.42, 10.72, 6.85], "O43": [1.21, 1.28, 5.28], "O44": [0.53, 9.19, 5.04], "O45": [6.77, 2.1, 6.02], "O50": [0.65, 5.14, 4.99], "O56": [1.29, 8.08, 8.85], "O58": [9.55, 3.14, 5.5], "O65": [7.6, 0.79, 8.03], "O66": [9.44, 9.06, 8.33], "Ti84": [1.11, 6.39, 8.12], "Ti87": [0.58, 3.59, 6.25], "Ti91": [1.66, 10.46, 6.09], "Ti104": [2.09, 5.85, 4.12], "Ce108": [8.78, 1.31, 6.1]}}, {"charge": "−1", "unpaired_electrons": 1, "carriers": "on or beside the defect", "lowest_of_the_charges_tried_at_fermi_levels": "above 2.91 eV", "formation_energy_in_r2scan_ev": 2.03, "correction_included_in_hse06_ev": -0.16, "bonds_of_the_added_Ce": "O at 2.25, O at 2.29, O at 2.35, O at 2.40, O at 2.44, O at 2.63, O at 2.78, O at 3.07 Å", "atoms_with_most_spin": [{"atom": "Ce108", "spin": 0.98}], "other_minima": [{"uncorrected_energy_over_this_in_hse06_ev": 0.13, "unpaired_electrons": 1}], "unpaired_electrons_tried_in_either_method": [1], "starts": {"HSE06": 2, "r²SCAN": 9}, "largest_force_ev_per_angstrom": 0.034, "relaxed_positions_of_atoms_that_moved_over_0.15_angstrom": {"O6": [2.42, 3.38, 6.17], "O7": [2.53, 10.4, 4.38], "O10": [2.93, 9.19, 1.93], "O11": [5.3, 6.07, 7.24], "O12": [2.61, 11.24, 7.65], "O15": [5.31, 8.3, 5.84], "O19": [10.41, 5.08, 7.38], "O21": [10.49, 7.36, 6.67], "O22": [0.7, 2.36, 7.8], "O24": [3.59, 6.59, 4.84], "O27": [0.88, 2.7, 3.02], "O29": [2.9, 9.01, 6.73], "O35": [2.54, 6.22, 7.09], "O37": [1.33, 7.3, 3.24], "O39": [1.81, 5.62, 9.6], "O40": [3.58, 10.23, 10.04], "O41": [3.25, 4.89, 3.06], "O42": [10.52, 10.59, 6.99], "O43": [1.07, 1.2, 5.24], "O44": [0.48, 9.21, 5.0], "O45": [6.75, 2.28, 6.04], "O46": [3.49, 1.97, 3.88], "O49": [8.7, 9.25, 10.52], "O50": [0.76, 5.23, 5.03], "O56": [1.3, 8.11, 8.84], "O58": [9.62, 3.39, 5.43], "O60": [5.63, 11.2, 4.85], "O65": [7.57, 0.77, 8.03], "O66": [9.39, 8.97, 8.35], "O69": [8.29, 0.67, 3.99], "Ti73": [10.01, 7.21, 2.35], "Ti81": [3.92, 7.36, 6.72], "Ti84": [1.13, 6.42, 8.11], "Ti87": [0.59, 3.65, 6.26], "Ti91": [1.65, 10.42, 6.1], "Ti94": [6.22, 4.81, 6.43], "Ti104": [2.11, 5.88, 4.05], "Ce108": [8.91, 1.36, 6.08]}}]}